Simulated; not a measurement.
{"formula": "Nb9MoO25", "space_group": "C2", "property": "electric field gradients and quadrupole couplings", "method": {"name": "r²SCAN+U (U = 2.7 eV on Mo)", "program": "dft", "known_error": "In our tests on 74 crystals, none a known magnet or with a U, 83 quadrupole couplings lay typically 10% from the measured ones, but small ones can be far off, and in four salts with nearly degenerate d orbitals Fe's Mössbauer splittings were mostly 1.6 to 3 times too large."}, "notes": ["The gradients are for atoms at rest. Vzz is the tensor's principal value of largest size. A coupling is the size of eQVzz/h, for the isotope's tabulated quadrupole moment Q (Stone, IAEA, INDC(NDS)-0833, 2021). A site's number counts its element's sites in the structure's order.", "The gradients are those of the magnetic state, whose order, uneven filling of the orbitals or slight distortion can give a site a gradient or an asymmetry that the structure's symmetry forbids. Where it makes a site's atoms differ, the largest is given. An NQR line leaves out the hyperfine field of that order, which would split it.", "The remaining notes are on the crystal's structure and ground state.", "r²SCAN+U can choose the wrong magnetic order, or give one to a crystal that really has none."], "caution": "Some of these results are doubtful; see the notes after them.", "values": {"sites": {"Nb1": {"Vzz_1e21_V_per_m2": -13.5, "asymmetry": 0.0, "Vzz_axis": "along b (towards a neighbouring O)", "isotope": "93Nb", "quadrupole_coupling_size_MHz": 104, "highest_NQR_line_MHz": 17.4}, "Nb2": {"Vzz_1e21_V_per_m2": -4.08, "asymmetry": 0.08, "Vzz_axis": "towards a neighbouring O", "isotope": "93Nb", "quadrupole_coupling_size_MHz": 31.5, "highest_NQR_line_MHz": 5.25}, "Nb3": {"Vzz_1e21_V_per_m2": -2.83, "asymmetry": 0.88, "Vzz_axis": "towards a neighbouring O", "isotope": "93Nb", "quadrupole_coupling_size_MHz": 21.9, "highest_NQR_line_MHz": 3.41}, "Nb4": {"Vzz_1e21_V_per_m2": -2.84, "asymmetry": 0.9, "Vzz_axis": "towards a neighbouring O", "isotope": "93Nb", "quadrupole_coupling_size_MHz": 21.9, "highest_NQR_line_MHz": 3.41}, "Nb5": {"Vzz_1e21_V_per_m2": -4.08, "asymmetry": 0.23, "Vzz_axis": "towards a neighbouring O", "isotope": "93Nb", "quadrupole_coupling_size_MHz": 31.6, "highest_NQR_line_MHz": 5.24}, "Mo": {"Vzz_1e21_V_per_m2": 7.6, "asymmetry": 0.0, "isotope": "95Mo", "quadrupole_coupling_size_MHz": 4.04, "highest_NQR_line_MHz": 1.21}, "O1": {"Vzz_1e21_V_per_m2": -2.02, "asymmetry": 0.01, "isotope": "17O", "quadrupole_coupling_size_MHz": 1.25, "highest_NQR_line_MHz": 0.376}, "O2": {"Vzz_1e21_V_per_m2": -2.18, "asymmetry": 0.12, "isotope": "17O", "quadrupole_coupling_size_MHz": 1.35, "highest_NQR_line_MHz": 0.403}, "O3": {"Vzz_1e21_V_per_m2": -0.79, "asymmetry": 0.86, "isotope": "17O", "quadrupole_coupling_size_MHz": 0.491, "highest_NQR_line_MHz": 0.133}, "O4": {"Vzz_1e21_V_per_m2": 3.5, "asymmetry": 0.16, "isotope": "17O", "quadrupole_coupling_size_MHz": 2.17, "highest_NQR_line_MHz": 0.647}, "O5": {"Vzz_1e21_V_per_m2": 3.5, "asymmetry": 0.16, "isotope": "17O", "quadrupole_coupling_size_MHz": 2.17, "highest_NQR_line_MHz": 0.647}, "O6": {"Vzz_1e21_V_per_m2": 3.26, "asymmetry": 0.6, "isotope": "17O", "quadrupole_coupling_size_MHz": 2.02, "highest_NQR_line_MHz": 0.57}, "O7": {"Vzz_1e21_V_per_m2": -0.8, "asymmetry": 0.89, "isotope": "17O", "quadrupole_coupling_size_MHz": 0.494, "highest_NQR_line_MHz": 0.133}, "O8": {"Vzz_1e21_V_per_m2": 3.7, "asymmetry": 0.75, "isotope": "17O", "quadrupole_coupling_size_MHz": 2.29, "highest_NQR_line_MHz": 0.631}, "O9": {"Vzz_1e21_V_per_m2": 3.7, "asymmetry": 0.74, "isotope": "17O", "quadrupole_coupling_size_MHz": 2.29, "highest_NQR_line_MHz": 0.631}, "O10": {"Vzz_1e21_V_per_m2": -1.31, "asymmetry": 0.92, "isotope": "17O", "quadrupole_coupling_size_MHz": 0.808, "highest_NQR_line_MHz": 0.217}, "O11": {"Vzz_1e21_V_per_m2": -1.3, "asymmetry": 0.92, "isotope": "17O", "quadrupole_coupling_size_MHz": 0.806, "highest_NQR_line_MHz": 0.216}, "O12": {"Vzz_1e21_V_per_m2": -2.17, "asymmetry": 0.12, "isotope": "17O", "quadrupole_coupling_size_MHz": 1.35, "highest_NQR_line_MHz": 0.402}, "O13": {"Vzz_1e21_V_per_m2": 3.26, "asymmetry": 0.6, "isotope": "17O", "quadrupole_coupling_size_MHz": 2.02, "highest_NQR_line_MHz": 0.57}}}, "structure": {"cell": {"a": 22.481, "b": 3.821, "c": 15.897, "beta": 135}, "sites": [["Nb", "2a", 0, 0, 0], ["Nb", "4c", 0.0971, 0.9725, 0.3181], ["Nb", "4c", 0.124, 0.9639, 0.807], ["Nb", "4c", 0.183, 0.476, 0.559], ["Nb", "4c", 0.2209, 0.9678, 0.1238], ["Mo", "2b", 0, 0.2199, 0.5], ["O", "2a", 0, 0.479, 0], ["O", "4c", 0.0154, 0.9693, 0.7365], ["O", "4c", 0.0498, 0.9753, 0.1672], ["O", "4c", 0.0568, 0.4707, 0.4827], ["O", "4c", 0.074, 0.9693, 0.6308], ["O", "4c", 0.1112, 0.472, 0.3634], ["O", "4c", 0.1173, 0.9722, 0.0675], ["O", "4c", 0.1484, 0.4675, 0.8072], ["O", "4c", 0.1588, 0.9724, 0.5104], ["O", "4c", 0.1768, 0.9683, 0.9636], ["O", "4c", 0.2132, 0.9711, 0.39], ["O", "4c", 0.2211, 0.4701, 0.7057], ["O", "4c", 0.2478, 0.9681, 0.859]], "relaxed_in": "r²SCAN+U (U = 2.7 eV on Mo)", "starting_structure": "a guess, made by putting other elements into another crystal's structure, and relaxing or resizing it with learned potentials"}, "ground_state": {"method": "r²SCAN+U", "program": "dft", "energy_above_hull_meV_per_atom": 15, "magnetic_order": "ferromagnetic"}, "notes_on_the_results": {"notes": ["By Löwdin's projections, Nb1's d orbitals hold 3.01 electrons, and dxy + dx²−y² − (dxz + dyz)/2 − dz² is +0.06, with z along the axis of Vzz; Nb2's d orbitals hold 3.01 electrons, and dxy + dx²−y² − (dxz + dyz)/2 − dz² is −0.01, with z along the axis of Vzz; Nb5's d orbitals hold 3.01 electrons, and dxy + dx²−y² − (dxz + dyz)/2 − dz² is −0.01, with z along the axis of Vzz. These counts move charge from anions to cations, so they compare only between sites with like neighbours, and to about 0.03 electron. A positive imbalance makes Vzz more positive, but uneven p orbitals, which aren't counted, often outweigh it.", "At Mo, O1, O2, O3, O4, O5, O6, O7, O8, O9, O10, O11, O12 and O13, a coarser mesh of k-points may change the gradient by up to a quarter, or by 0.04 × 10²¹ V/m² where it is small.", "Where the asymmetry is near 1, Vzz's sign and axis say little.", "The remaining notes are on the crystal's structure and ground state.", "The ground state's Fermi level lies about 0.2 eV above a gap of about 2.7 eV, with 1 electron between them for every 35 atoms. A functional without exact exchange, or a high symmetry, can spread out a carrier that the real crystal traps.", "The crystal comes out as a metal with its U, which suits insulators: a U favours moments, and an order of charges or orbitals that would open a gap can be missed."]}, "run_times": {"this_property": ["r²SCAN+U single point with electric field gradients, 2 runs (35 atoms, spin-polarised): 3.2 min (135 k-points) and 6.1 min (300 k-points) on 16 vCPUs (AMD EPYC).", "r²SCAN+U single point (35 atoms, 240 k-points, spin-polarised): 4.8 min on 16 vCPUs (AMD EPYC).", "Together these used 3.8 vCPU-hours."]}}